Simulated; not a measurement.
{"formula": "Ca4GeN4", "space_group": "P2_1/c", "property": "relaxed structure and formation energy", "method": {"name": "r²SCAN", "program": "dft", "known_error": "On compounds other than oxides and halides in our tests, it missed measured formation enthalpies by 0.06 eV per atom and volumes by 1.6% on average. Its competing phases and elements may have used any of our builds. Put on one zero, their energies agreed within 0.13 meV per atom in nine of ten, but about one magnetic run in fifty ended in another state."}, "notes": ["A learned potential took the relaxation's first steps, and DFT finished it. No distortion of lower symmetry was looked for, except any that an order of spins or orbitals brings, so the crystal may be unstable against one.", "The hull is built from a list of measured and predicted phases of these elements, in the same method. Most of those were relaxed by a learned potential and then loosely by DFT, which in a few left the potential's cell as it was.", "A label such as Ca1 counts that element's sites, in the structure's order.", "The formation energy is relative to fcc Ca, diamond Ge and N₂ molecules.", "The gap in r²SCAN is typically 20 to 30% too narrow, by our tests."], "values": {"formation_energy_eV_per_atom": -0.992, "energy_above_hull_meV_per_atom": 0, "cohesive_energy_eV_per_atom": 4.48, "band_gap_eV": 1.84, "gap_is_direct": true, "least_direct_gap_eV": 1.84, "density_g_per_cm3": 3.47, "volume_Å3_per_atom": 15.38, "magnetic_order": "none", "dimensions_of_bonding": 3, "is_polar": false, "nearest_neighbours_Å": {"Ge–N": 1.88, "Ca–N": 2.33}, "neighbours": {"Ca1 and Ca4": "5 N at 2.33 to 2.59 Å", "Ca2 and Ca3": "5 N at 2.40 to 2.73 Å [more N from 3.28 Å]", "Ge": "4 N at 1.88 to 1.95 Å [GeN₄ tetrahedron, angles 101 to 121°]", "N1, N2, N3 and N4": "1 Ge at 1.88 to 1.95 Å and 5 Ca at 2.33 to 2.73 Å"}, "shortest_distances_of_other_pairs_Å": {"Ca–Ge": 2.95, "Ca–Ca": 3.06}, "lowest_mixture_of_other_formulas": [{"formula": "Ca3GeN3", "space_group": "R-3", "share_of_atoms": 0.622, "formation_energy_eV_per_atom": -0.987, "structure_is_from": "OQMD"}, {"formula": "Ca7GeN6", "space_group": "Pbcn", "share_of_atoms": 0.311, "formation_energy_eV_per_atom": -0.979, "structure_is_from": "the Materials Project"}, {"formula": "CaN2", "space_group": "I4/mmm", "share_of_atoms": 0.067, "formation_energy_eV_per_atom": -0.648, "structure_is_from": "the Materials Project"}], "energy_above_that_mixture_meV_per_atom": -31}, "structure": {"cell": {"a": 9.232, "b": 6.027, "c": 11.107, "beta": 116.35}, "sites": [["Ca", "4e", 0.0476, 0.0766, 0.3793], ["Ca", "4e", 0.155, 0.0837, 0.1547], ["Ca", "4e", 0.3533, 0.656, 0.2303], ["Ca", "4e", 0.4222, 0.2443, 0.4557], ["Ge", "4e", 0.2304, 0.6405, 0.4473], ["N", "4e", 0.0884, 0.7466, 0.5144], ["N", "4e", 0.1643, 0.0846, 0.8135], ["N", "4e", 0.3024, 0.612, 0.8839], ["N", "4e", 0.4036, 0.5188, 0.6096]], "relaxed_in": "r²SCAN", "before_relaxation": {"source": "a measured one from the Crystallography Open Database", "space_group": "P2_1/c", "cell": {"a": 9.282, "b": 6.043, "c": 11.161, "beta": 116.5}, "sites": [["Ca", "4e", 0.048, 0.0775, 0.3803], ["Ca", "4e", 0.1533, 0.0833, 0.1556], ["Ca", "4e", 0.3533, 0.6548, 0.2296], ["Ca", "4e", 0.422, 0.2439, 0.4563], ["Ge", "4e", 0.2308, 0.6412, 0.4482], ["N", "4e", 0.0889, 0.7468, 0.5148], ["N", "4e", 0.1632, 0.0841, 0.8146], ["N", "4e", 0.3024, 0.6117, 0.8854], ["N", "4e", 0.4041, 0.5186, 0.6098]]}}, "measured": ["Measured at an unlisted temperature: a = 9.282 Å, b = 6.043 Å, c = 11.161 Å and β = 116.50° (Inorganic Chemistry, 2000; COD 4321046). The relaxed volume is 1.1% smaller. In the measured cell, the relaxed fractional coordinates put every atom within 0.03 Å of its measured place."], "notes_on_the_results": {"notes": ["Through its 5 N, each Ca shares a face with 0 to 1 Ca, edges with 3 to 6 Ca and 1 to 2 Ge, and corners with 8 to 11 Ca (Ca–N–Ca 90 to 175°) and 1 to 3 Ge. Through its 4 N, Ge shares edges with 6 Ca, and corners with 8 Ca.", "Another structure of this formula, one built by analogy with a form of Ca₄SnN₄, in space group P-1, lies 16 meV per atom above the crystal.", "The relaxed crystal is itself among the listed phases, one from the Materials Project, and the Materials Project or the COD lists a sample in its space group.", "No moments survive from a start with parallel spins.", "The band gap is direct, at Γ."]}, "run_times": {"relaxation_and_ground_state": ["The learned potential PET-MAD, first guess at the structure, which DFT may not use (36 atoms): 14 s on 4 vCPUs (AMD EPYC).", "r²SCAN single point, 2 runs (36 atoms): 13 s (16 k-points, spin-polarised) and 16 s (72 k-points) on 16 vCPUs (AMD EPYC).", "r²SCAN relaxation (36 atoms, 16 k-points, 5 steps): 19 s on 16 vCPUs (AMD EPYC).", "r²SCAN single point with band energies, 2 runs (36 atoms, 16 k-points): 8 s (bands at 5 k-points) and 23 s (bands at 60 k-points) on 16 vCPUs (AMD EPYC).", "Together these used 22 vCPU-minutes."]}}